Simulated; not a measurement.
{"formula": "AuSn4", "space_group": "Ccce", "property": "dilute substitutional solute", "of": {"solute": "Ir"}, "method": {"name": "r²SCAN supercell, relaxed in a fixed cell and corrected for its strain", "program": "dft", "known_error": "In pure non-magnetic metals, plain r²SCAN missed 22 measured heats of solution by 0.13 eV on average and up to 0.5, 32 changes of volume by 0.6 Å³ and up to 3.8, with transition metals' the worst, and 18 bindings with a vacancy by 0.07 eV and up to 0.2, and all three heats at saturation were 0.3 to 0.7 eV too high; no compound was checked."}, "notes": ["One atom of Ir took the place of one of Au or Sn in a supercell of 60 atoms that repeats every 11.9 Å, and the atoms were relaxed in the fixed cell. Each of two unlike sites was calculated.", "The values leave out spin–orbit coupling.", "The remaining notes are on the crystal's structure and ground state.", "r²SCAN puts grey tin, the reference for Sn, about 0.1 eV per atom too far below white tin, the metal (against the real difference in Mehl et al., arXiv:2010.07168). So a metal's formation energy can be about 0.1 eV too high for each Sn atom, as our fit to measured intermetallics also finds, with a wide scatter. That changes its energy above the hull only where elemental Sn is a competing phase."], "structure": {"origin_choice": 2, "cell": {"a": 6.577, "b": 11.854, "c": 6.538}, "sites": [["Au", "4a", 0, 0.25, 0.25], ["Sn", "16i", 0.1647, 0.1194, 0.5852]], "relaxed_in": "r²SCAN", "starting_structure": "a calculated one from the Materials Project"}, "values": {"replaces": "Au", "heat_of_solution_from_its_element_eV": -1.25, "chemical_potential_of_the_replaced_atom_for_that_heat_from_its_element_eV": -0.29, "heat_of_solution_at_saturation_eV": -0.35, "change_of_volume_Å3_per_solute_atom": -10.6}, "ground_state": {"method": "r²SCAN", "program": "dft", "energy_above_hull_meV_per_atom": 85, "magnetic_order": "none"}, "notes_on_the_results": {"notes": ["Its heat of solution on Au is −1.25 eV, counted from fcc Ir (space group Fm-3m), so dissolving it gives off heat. By these energies the host lies above a mixture of other phases, and so can't grow in equilibrium. The conditions that those would set stand in for its growth, with a chemical potential, counted from the element at 0 K, of −0.29 eV for Au. The heat would be 0.21 eV on Sn. At saturation the heat on Au is −0.35 eV, with chemical potentials, counted from the elements at 0 K, of −0.89 eV for Ir and −0.29 eV for Au, in equilibrium with elemental Sn, solid Au₂Sn₃ from our own calculations and solid IrSn₂ from the Materials Project. That heat depends on how stable solid Au₂Sn₃ really is, for which only a predicted structure was used. With little or no cost even then, it may dissolve far beyond the dilute limit, or form a compound that isn't listed. The host lies 85 meV per atom above its competing phases of other formulas, and is taken as level with them for the chemical potentials, which is a convention: setting them by the host and some of those phases could move a heat by many times that much.", "With the Ir on Au, relaxing moves the nearest atoms: 8 Sn by 0.13 Å inwards. The Ir stays on the site, and as nearest neighbours has 8 Sn at 2.77 Å. By the cell's stress and the host's bulk modulus, each atom of Ir would shrink the crystal by 10.6 Å³, or 42% of a mean atom's volume. The Ir has next to no moment.", "On Sn the Ir would change the volume by −5.0 Å³, ends 1.28 Å off the site, and has 5 Sn at 2.58 to 2.71 Å and 2 Au at 2.97 Å.", "No site between the atoms was calculated. Each cell was relaxed again after the Ir had been pushed 0.3 Å off its place, so that no symmetry could hold it. That gained no more than 0.02 eV. A lower form may still have been missed. Zero-point motion and the entropy of vibrations are left out."]}, "run_times": {"this_property": ["Choice of a supercell: 2 s on 16 vCPUs (AMD EPYC).", "r²SCAN single point, 7 runs: from 15 s (10 atoms, 750 k-points) to 7.0 min (60 atoms, 5×5×5 k-mesh) on 16 vCPUs (AMD EPYC), summing to 15 min.", "r²SCAN relaxation in a fixed cell, 6 runs (60 atoms, 16 k-points): from 73 s (4 steps) to 5.0 min (12 steps) on 16 vCPUs (AMD EPYC), summing to 15 min.", "Together these used 8.0 vCPU-hours.", "Its runs, timed or not, include those on the perfect crystal, but not any shared ones behind its elements' energies and its competing phases."]}}